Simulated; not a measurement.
{"formula": "Ba2MgAg6Ga", "space_group": "R-3m", "property": "plasma frequency and Fermi velocity", "method": {"name": "r²SCAN", "program": "The DFT code and BoltzTraP2 26.3.1", "known_error": "In our tests on 28 metals, its plasma frequencies missed the measured ones by 13% in the median and were mostly too high, most of all in the magnets Fe and FeSn, at 1.7 and 2.6 times the measured."}, "notes": ["BoltzTraP2 interpolated the bands from 670 irreducible k-points. The sums over the Fermi surface are at 300 K, without spin–orbit coupling. The plasma frequency is Drude's, unscreened. All electrons are taken to have one mean free path λ, which isn't calculated. Correlations that make electrons heavier are left out."], "structure": {"cell": {"a": 7.002, "c": 18.309}, "sites": [["Ba", "6c", 0, 0, 0.2889], ["Mg", "3a", 0, 0, 0], ["Ag", "18h", 0.1343, 0.8657, 0.12], ["Ga", "3b", 0, 0, 0.5]], "relaxed_in": "r²SCAN", "starting_structure": "a calculated one from the Alexandria database"}, "values": {"plasma_frequency_eV": 3.36, "rms_fermi_velocity_1e5_m_per_s": 4.84, "resistivity_times_mean_free_path_1e-16_ohm_m2": 22.4, "lowest_plasma_frequency_eV": 2.78, "highest_plasma_frequency_eV": 3.62, "resistivity_times_mean_free_path_along_best_axis_1e-16_ohm_m2": 19.7, "resistivity_times_mean_free_path_along_worst_axis_1e-16_ohm_m2": 30.6}, "ground_state": {"method": "r²SCAN", "program": "dft", "energy_above_hull_meV_per_atom": 88, "magnetic_order": "none"}, "notes_on_the_results": {"notes": ["The plasma frequency is 3.62 eV in the ab plane and 2.78 along c, with a root mean square of 3.36. On their own k-mesh, these sums have 0.48 states per eV and atom at the Fermi level.", "The resistivity times λ is 19.7 × 10⁻¹⁶ Ω m² in the ab plane and 30.6 along c, with a harmonic mean of 22.4."]}, "run_times": {"this_property": ["r²SCAN single point with band energies (10 atoms, 6×6×6 k-mesh, bands at 44 k-points): 41 s on 4 vCPUs (Intel Xeon).", "r²SCAN single point with band energies, 6 runs (10 atoms, 6×6×6 k-mesh): from 13 s (bands at 320 k-points) to 27 s (bands at 111 k-points) on 16 vCPUs, summing to 2.2 min.", "BoltzTraP2, band interpolation and Boltzmann transport, 4 runs (10 atoms, 5 bands): from 3 s (44 irreducible k-points) to 4 s (670 irreducible k-points) on 4 vCPUs (AMD EPYC), summing to 13 s.", "Together these used 39 vCPU-minutes."]}}